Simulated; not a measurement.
{"formula": "Rb4P2Se9", "space_group": "C2/c", "property": "Bader charges", "method": {"name": "r²SCAN+rVV10, with Bader's analysis of the density", "program": "our DFT code", "known_error": "In our tests on over 100 crystals, our DFT code's and VASP's mean charges of an element differed by 0.01 e in the median, and by about 0.3 e at most, in perchlorates, where our DFT code's match a calculation with all the electrons."}, "notes": ["Sites are numbered by element in the order of the structure's list, and are given only where an element's atoms differ by 0.05 e or more.", "A Bader charge is not an oxidation state: in a salt it's usually smaller, and in an alloy it also counts how the atoms share the space.", "Our own script averages the atoms' charges, and gives any maximum of the density on a bond between two like atoms of a non-metal or metalloid to those atoms.", "The remaining notes are on the crystal's structure and ground state.", "The gap in r²SCAN+rVV10 is typically 20 to 30% too narrow, by our tests."], "values": {"mean_charges_e": {"Rb": 0.82, "P": 0.52, "Se": -0.48}, "charges_of_unlike_sites_e": {"Se1": -0.04, "Se2": -0.23, "Se3": -0.61, "Se4": -0.61, "Se5": -0.68}, "mean_basin_volumes_Å3": {"Rb": 29.2, "P": 15.2, "Se": 36.8}}, "structure": {"cell": {"a": 9.637, "b": 10.46, "c": 19.058, "beta": 93.27}, "sites": [["Rb", "8f", 0.0319, 0.2501, 0.4748], ["Rb", "8f", 0.1593, 0.0897, 0.8219], ["P", "8f", 0.2382, 0.0065, 0.617], ["Se", "4e", 0, 0.3992, 0.25], ["Se", "8f", 0.0237, 0.4796, 0.8535], ["Se", "8f", 0.1276, 0.1309, 0.1777], ["Se", "8f", 0.1806, 0.2009, 0.6423], ["Se", "8f", 0.2485, 0.4679, 0.9951]], "relaxed_in": "r²SCAN+rVV10", "starting_structure": "a calculated one from the Materials Project"}, "ground_state": {"method": "r²SCAN+rVV10", "program": "our DFT code", "energy_above_hull_meV_per_atom": 0, "magnetic_order": "none"}, "run_times": {"this_property": ["Our DFT code, r²SCAN+rVV10 single point with Bader charges (30 atoms, 48 k-points): 39 s on 16 vCPUs (AMD EPYC)."]}}